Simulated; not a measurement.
{"formula": "Au2Ga2Bi", "space_group": "I4/mmm", "property": "plasma frequency and Fermi velocity", "method": {"name": "r²SCAN", "program": "The DFT code and BoltzTraP2 26.3.1", "known_error": "In our tests on 28 metals, its plasma frequencies missed the measured ones by 13% in the median and were mostly too high, most of all in the magnets Fe and FeSn, at 1.7 and 2.6 times the measured."}, "notes": ["BoltzTraP2 interpolated the bands from 187 irreducible k-points. The sums over the Fermi surface are at 300 K, without spin–orbit coupling. The plasma frequency is Drude's, unscreened. All electrons are taken to have one mean free path λ, which isn't calculated. Correlations that make electrons heavier are left out."], "structure": {"cell": {"a": 4.045, "c": 12.432}, "sites": [["Au", "4e", 0, 0, 0.3856], ["Ga", "4d", 0, 0.5, 0.25], ["Bi", "2a", 0, 0, 0]], "relaxed_in": "r²SCAN", "starting_structure": "a calculated one from the Alexandria database"}, "values": {"plasma_frequency_eV": 7.19, "rms_fermi_velocity_1e5_m_per_s": 10.1, "resistivity_times_mean_free_path_1e-16_ohm_m2": 10.7, "lowest_plasma_frequency_eV": 5.97, "highest_plasma_frequency_eV": 7.73, "resistivity_times_mean_free_path_along_best_axis_1e-16_ohm_m2": 9.54, "resistivity_times_mean_free_path_along_worst_axis_1e-16_ohm_m2": 14.1}, "ground_state": {"method": "r²SCAN", "program": "dft", "energy_above_hull_meV_per_atom": 97, "magnetic_order": "none"}, "notes_on_the_results": {"notes": ["The plasma frequency is 7.73 eV in the ab plane and 5.97 along c, with a root mean square of 7.19. On their own k-mesh, these sums have 0.39 states per eV and atom at the Fermi level.", "The resistivity times λ is 9.54 × 10⁻¹⁶ Ω m² in the ab plane and 14.1 along c, with a harmonic mean of 10.7."]}, "run_times": {"this_property": ["r²SCAN single point with band energies, 3 runs (5 atoms, 512 k-points): from 11 s (bands at 87 k-points) to 19 s (bands at 320 k-points) on 4 vCPUs (AMD EPYC), summing to 45 s.", "BoltzTraP2, band interpolation and Boltzmann transport, 2 runs (5 atoms, 6 bands): 13 s (87 irreducible k-points) and 13 s (187 irreducible k-points) on 4 vCPUs (Intel Xeon).", "Together these used 4.7 vCPU-minutes."]}}